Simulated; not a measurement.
{"fragment": "cyclo[CH2CH2CH2CH2CH]", "formula": "C5H9", "face": "CsCl-type RuSi(110)", "about": "Part of a network of reactions for the thermal atomic layer deposition of RuSi on itself. The slab was cut from the crystal at rev-vdW-DF2's lattice (a = 2.931 Å), and is 6.3 Å thick, with its lowest 50% of atoms held and Ru and Si outermost. In rev-vdW-DF2 it had the lowest surface energy of 8 endings of 5 low-index faces that aren't polar, each in its smallest cell, at chemical potentials midway between those of the film's equilibria with its two neighbouring solids. In rev-vdW-DF2's tests of this slab with Cl, CO and an adatom, a finer k-mesh than the energies' moved an energy of adsorption by up to 0.03 eV (1.5%), a wider cell (where the site was the same) by 0.02 eV (1.1%), and more held layers by 0.04 eV (2.2%), where the percentages are of those energies' mean size. The film is taken to be this form of the crystal, though it may grow in another, or be amorphous.", "method": "Plane-wave PAW DFT. rev-vdW-DF2 made the structures and vibrations, from starts that learned potentials proposed, and r²SCAN+rVV10, optB88-vdW and RPBE are single points on those structures. optB88-vdW is close kin to rev-vdW-DF2, so their agreement shows little, and RPBE has no dispersion, so it binds large fragments too weakly. A star marks what is adsorbed. Each fragment is alone in its cell on a clean face, where a film that grows is crowded and rough. Energies are electronic, with no zero-point energy unless they say so. The slab is Ru32Si32, with its lowest 32 atoms held, in a cell of 0.97 nm² by 25 Å, with a dipole correction. Its k-mesh is 2×2 shifted for structures and 3×3 for energies, which are extrapolated from a Gaussian smearing of 0.2 eV. Each energy had a search for lower electronic states. rev-vdW-DF2's also tested for a magnet, and the other methods have spin only where it found one. Free molecules and solids were relaxed in rev-vdW-DF2 too, in cells and meshes of their own, and each method has one cutoff for them and the slab. Atoms count as bonded within 1.22 times the sum of their covalent radii plus 0.1 Å, and hollows of different stacking aren't told apart. Wavenumbers are with the slab held still, so by the reduced mass the stretch of a bond to one of its atoms is too low, by up to about half where that atom is much the lighter.", "search": "The learned potential PET-MAD relaxed 112 starts, which were made by docking it at random sites. It then tried 96 changes to the lowest. Another learned potential relaxed 144 more starts. DFT relaxed 5 of the proposed structures.", "known_errors": ["Against 9 binding energies of H, O and small molecules on Ru, Rh and Ir, derived from measurements, the mean absolute error was 0.33 eV (29% of the mean size) in rev-vdW-DF2, 0.49 (43%) in r²SCAN+rVV10, 0.33 (29%) in optB88-vdW and 0.29 (25%) in RPBE. In rev-vdW-DF2, all of them were too strong. RPBE's error is mostly that of NH₃ and two alkanes, which it binds too weakly or not at all. In rev-vdW-DF2, 7 differences between them of over 0.2 eV (0.61 on average) were 25% off, and 100% had the right sign. So rev-vdW-DF2 missed our pass mark (0.2 eV and 25%, with differences under 50% off and 85% right in sign). Trends between faces are barely tested. No measured case had a halogen, a precursor or a large ligand, or was on Mo or a compound.", "A random 75 early fragments were searched again, about three times as hard and from another seed. In rev-vdW-DF2 that found a state over 0.1 eV lower (3% of a mean formation energy) in 6 of them, by at most 0.8 eV. The larger ones among them had had about 50 to 65 starts on PET-MAD, where later ones have 112."], "first_starts_that_became_something_else_on_PET-MAD": {"cyclo[CH2CH2CH2CHCH]* + H*": 3}, "formation_energy_eV": {"reaction": "5 CH4(g) → cyclo[CH2CH2CH2CH2CH]* + 5.5 H2(g)", "rev-vdW-DF2": 3.72, "r²SCAN+rVV10": 4.2, "optB88-vdW": 3.58, "RPBE": 5.31, "range": "1.73 eV, 41% of their mean size (0.62 eV without RPBE)", "signs": "agree"}, "in_rev-vdW-DF2": {"bonded": "C to 1 Si", "bonds_to_the_slab_Å": {"C1–Si(s)": [1.95]}, "own_bonds_Å": {"C1–C3": 1.54, "C3–C6": 1.55, "C6–C9": 1.54, "C1–C12": 1.54, "C9–C12": 1.52}, "bader_charge_e": -0.59, "bader_charges_e": {"C1": -0.59, "C3": 0.02, "C6": 0.03, "C9": 0.02, "C12": 0.03}, "work_function_eV": {"clean": 5.14, "with_it": 4.55}, "largest_move_of_a_slab_atom_Å": 0.65, "poses_and_their_eV_above_it_on_the_structures_mesh": [["C to 1 Si", 0.0], ["C to 1 Ru", 0.0], ["C to 1 Si", 0.03], ["C to 1 Ru", 0.08]], "structure_Å": "C1 0.00 0.00 2.60; H2 -1.00 -0.39 2.84; C3 0.24 1.40 3.22; H4 -0.32 1.48 4.16; H5 -0.11 2.22 2.57; C6 1.77 1.48 3.48; H7 1.96 1.73 4.54; H8 2.26 2.26 2.88; C9 2.33 0.08 3.15; H10 2.73 0.08 2.10; H11 3.17 -0.23 3.78; C12 1.12 -0.85 3.20; H13 1.29 -1.81 2.67; H14 0.88 -1.09 4.25; Si(s) 0.03 0.02 0.64"}, "run_times": ["a search for a fragment's poses with the learned potential PET-MAD (78 atoms): 574 s on 16 vCPUs (Intel Xeon).", "relaxations with a learned potential, and not DFT (78 atoms): 22 s on one shared H100.", "rev-vdW-DF2 relaxation of a slab, 6 runs (64 to 78 atoms): 22 to 544 s each on 16 vCPUs (AMD EPYC, Intel Xeon).", "rev-vdW-DF2 single point on a slab, with a search for lower electronic states, 4 runs (64 to 78 atoms): 13 to 572 s each on 16 vCPUs (AMD EPYC, Intel Xeon).", "r²SCAN+rVV10 single point on a slab, with a search for lower electronic states, 2 runs (64 to 78 atoms): 79 to 88 s each on 16 vCPUs (AMD EPYC).", "optB88-vdW single point on a slab, with a search for lower electronic states, 2 runs (64 to 78 atoms): 22 to 36 s each on 16 vCPUs (AMD EPYC).", "RPBE single point on a slab, with a search for lower electronic states, 2 runs (64 to 78 atoms): 19 to 86 s each on 16 vCPUs (AMD EPYC, Intel Xeon).", "rev-vdW-DF2 force constants of an adsorbate by finite differences in the DFT code, 3 runs (78 atoms): 273 to 1,109 s each on 16 vCPUs (AMD EPYC, Intel Xeon)."]}